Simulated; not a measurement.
{"formula": "NaInTeS", "space_group": "Cc", "property": "relaxed structure and formation energy", "method": {"name": "r²SCAN+rVV10", "program": "dft"}, "notes": ["A learned potential took the relaxation's first steps, and DFT finished it. No distortion of lower symmetry was looked for, except any that an order of spins or orbitals brings, so the crystal may be unstable against one.", "The values with spin–orbit coupling rest on a further run, with no atom moved. All the others leave it out.", "The hull is built from a list of measured and predicted phases of these elements, in the same method. Most of those were relaxed by a learned potential and then loosely by DFT, which in a few left the potential's cell as it was.", "The formation energy is relative to bcc Na, fcc In, trigonal Te and orthorhombic S₈.", "Our list of phases has no other structure of this formula, so none was compared.", "The gap in r²SCAN+rVV10 is typically 20 to 30% too narrow, by our tests."], "caution": "Some of these results are doubtful; see the notes after them.", "structure": {"cell": {"a": 9.475, "b": 10.369, "c": 6.543, "beta": 131.59}, "sites": [["Na", "4a", 0, 0.1457, 0], ["In", "4a", 0.0194, 0.389, 0.4458], ["Te", "4a", 0.1368, 0.1413, 0.6653], ["S", "4a", 0.1158, 0.3997, 0.1749]], "relaxed_in": "r²SCAN+rVV10", "before_relaxation": {"source": "a calculated one from the Open Quantum Materials Database", "space_group": "Cc", "cell": {"a": 9.535, "b": 9.581, "c": 7.232, "beta": 127.45}, "sites": [["Na", "4a", 0, 0.1511, 0], ["In", "4a", 0.0434, 0.3871, 0.501], ["Te", "4a", 0.1752, 0.1348, 0.7491], ["S", "4a", 0.1417, 0.3977, 0.2478]]}}, "values": {"formation_energy_eV_per_atom": -0.875, "energy_above_hull_meV_per_atom": 50, "cohesive_energy_eV_per_atom": 3.22, "band_gap_eV": 2.03, "gap_is_direct": true, "least_direct_gap_eV": 2.03, "density_g_per_cm3": 4.11, "volume_Å3_per_atom": 30.05, "magnetic_order": "none", "formation_energy_with_spin_orbit_eV_per_atom": -0.873, "band_gap_with_spin_orbit_eV": 1.96, "least_direct_gap_with_spin_orbit_eV": 1.96, "dimensions_of_bonding": 3, "is_polar": true, "nearest_neighbours_Å": {"In–S": 2.46, "Na–S": 2.78, "In–Te": 2.79}, "neighbours": {"Na": "2 S at 2.78 and 2.79 Å (116° apart) and 3 Te (1 at 3.14, 1 at 3.20 and 1 at 3.62 Å) [NaS₂Te₃ square pyramid]", "In": "2 S at 2.46 and 2.48 Å (103° apart) and 2 Te at 2.79 Å [InS₂Te₂ tetrahedron, angles 98 to 130°]", "Te": "2 In at 2.79 Å (110° apart) and 3 Na (1 at 3.14, 1 at 3.20 and 1 at 3.62 Å)", "S": "2 In at 2.46 and 2.48 Å (108° apart) and 2 Na at 2.78 and 2.79 Å"}, "shortest_distances_of_other_pairs_Å": {"Na–In": 3.77}, "lowest_mixture_of_other_formulas": [{"formula": "NaInS2", "space_group": "R-3m", "share_of_atoms": 0.5, "formation_energy_eV_per_atom": -1.121, "structure_is_from": "the Materials Project"}, {"formula": "NaInTe2", "space_group": "I4/mcm", "share_of_atoms": 0.5, "formation_energy_eV_per_atom": -0.729, "structure_is_from": "the Materials Project"}], "energy_above_that_mixture_meV_per_atom": 50}, "notes_on_the_results": {"notes": ["The crystal's relaxation moved far from the starting structure.", "Through its 3 Te and 2 S, Na shares edges with 2 Na and 1 In, and corners with 4 Na (Na–S/Te–Na 96 to 147°) and 8 In. Through its 2 Te and 2 S, In shares an edge with 1 Na, and corners with 8 Na and 4 In (In–S/Te–In 108 to 110°).", "No moments survive from a start with parallel spins.", "The band gap is direct, at Γ."], "on_the_method": {"known_error": "On compounds with a large volume per atom in our tests, it missed measured formation enthalpies by 0.06 eV per atom and volumes by 1.7% on average. Its competing phases and elements may have used any of our builds. Put on one zero, their energies agreed within 0.13 meV per atom in nine of ten, but about one magnetic run in fifty ended in another state."}}, "run_times": {"relaxation_and_ground_state": ["The learned potential PET-MAD, first guess at the structure, which DFT may not use (8 atoms): 11 s on 4 vCPUs (AMD EPYC).", "r²SCAN+rVV10 single point, 3 runs (8 atoms): from 4 s (3×3×3 k-mesh) to 31 s (168 k-points) on 4 vCPUs, summing to 45 s.", "r²SCAN+rVV10 relaxation, 2 runs (8 atoms): 4 s (48 k-points, 2 steps) and 9 s (45 k-points, 9 steps) on 16 vCPUs (AMD EPYC).", "r²SCAN+rVV10 single point with band energies (8 atoms, 48 k-points, bands at 92 k-points): 5 s on 16 vCPUs (AMD EPYC).", "r²SCAN+rVV10 single point with band energies (8 atoms, 48 k-points, bands at 5 k-points): 6 s on 4 vCPUs (AMD EPYC).", "r²SCAN+rVV10+SOC single point with band energies (8 atoms, 3×3×3 k-mesh, bands at 9 k-points): 6 s on 16 vCPUs (AMD EPYC).", "Together these used 11 vCPU-minutes."]}}